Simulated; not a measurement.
{"material": "amorphous Ge₃₂Sb₁₆Se₃₁Te₂₁", "family": "infrared chalcogenide glasses", "design": {"base": "Ge", "second": "Sb", "second_percent": 16, "third": "Se", "third_percent": 31, "fourth": "Te", "fourth_percent": 21}, "nominal_atomic_percent": {"Ge": 32.0, "Sb": 16.0, "Se": 31.0, "Te": 21.0}, "method": "One cell of this glass, which learned potentials quenched from the melt and DFT then relaxed. One cell's values scatter about the glass's. The melts were cooled under a load, which was chosen to bring six trial glasses near their measured densities. So fast a quench leaves more disorder than a real glass has, and the composition may really crystallise or unmix. The cells were relaxed in r²SCAN+rVV10 at one k-point, without spin, first by VASP and then more tightly by our DFT code, which moved this cell's atoms by up to 0.06 Å. The density, the neighbours, the spectrum and HSE06's levels are our DFT code's, of the cells as it left them. The moduli, the formation energy and any dielectric constant are VASP's, of the cells as VASP had left them. A cell counts as relaxed if no force is over 0.15 eV/Å. A learned potential proposes how the ions follow a strain or a field, and directions in which it slides are pinned. That can leave one cell's modulus a fifth too high. The moduli are Voigt's averages, an upper bound. Neighbours are counted within 0.4 Å of the sum of their covalent radii but not across four-membered rings, and their means are over the atoms. The mean bond length averages each kind of bond's median. The formation energy is from the elements' crystals and molecules, whose runs had their own cutoff and k-meshes, with no correction. The electrons' responses are plain r²SCAN's. The spectrum is our DFT code's, of independent electrons on a 2×2×2 mesh, with the empty bands raised by HSE06's shift. Tauc's line is fitted where α is 100,000 to 400,000 per cm. The index is at 1550 nm, from that spectrum alone. The index leaves out the defects' absorption, below the Tauc gap or under 0.25 eV in r²SCAN. From that cut up to the foot of the range of Tauc's fit, or to 0.2 eV above the cut if that is higher, ε₂ is capped by a curve of Tauc's form, (1 − cut/E)², which is scaled to meet the spectrum there, so that ε₂ falls to zero with no step. That shape is a choice. The cut, and the share of ε₂ that the cap keeps, are the whole glass's. A nearly gapless cell's index can be a fifth from the others'. In plain r²SCAN this cell's gap is 0.35 eV at Γ, but 0.12 eV on the spectrum's mesh, so a gap at Γ overstates its band gap.", "check_against_measurements": {"summary": "Against measurements on chalcogenide films and glasses, this method's mean error, and its root-mean-square error in a change, were: density 3% low and 4% (32 cases, and 1 with no value); Young's modulus 14% low and 20% (32 cases); index 7% high and 11% (18 cases); dielectric constant κ 4% high and 24% (8 cases, and 2 with no value); Tauc gap 22% low and 29% (27 cases). Over amorphous materials of all sorts, they were 1% high and 2% for 50 bond lengths, and 1% high and 13% for 53 coordination numbers. Between like materials the Tauc gap did no better than predicting no change. There were too few cases to judge dielectric constant κ. No formation energy or thermal conductivity was compared. The check didn't have the cap on the spectrum, or our DFT code's relaxation, spectra and levels, so the errors with those are untested.", "properties": {"density": {"bar": "met", "least_change_taken_as_resolved": "10%"}, "Young's modulus": {"bar": "missed, with an error in a change of 20%, against a bar of 13% and 44% for predicting no change", "least_change_taken_as_resolved": "22%"}, "refractive index": {"bar": "missed, with an error in a change of 11%, against a bar of 3.5% and 22% for predicting no change", "least_change_taken_as_resolved": "13%"}, "mean bond length": {"bar": "missed, with an error in a change of 2.7% among films, against a bar of 2% and 22% for predicting no change", "least_change_taken_as_resolved": "4%"}, "mean coordination number": {"bar": "missed, with an error in a change of 13% (15% among films), against a bar of 10% and 69% for predicting no change", "least_change_taken_as_resolved": "17%"}}, "failed": {"Tauc gap, between like materials": "an error in a change of 29%, against a bar of 9% and 24% for predicting no change"}}, "atoms_in_the_cell": {"Ge": 32, "Sb": 16, "Se": 31, "Te": 21}, "density_g_per_cm3": 5.27, "youngs_modulus_gpa": null, "mean_coordination": 2.8, "mean_bond_length_angstrom": 2.603, "formation_energy_ev_per_atom": -0.064, "refractive_index": 3.997, "tauc_gap_ev": 0.699, "bulk_modulus_gpa": null, "shear_modulus_gpa": null, "hse06_gap_between_levels_at_gamma_ev": 0.464, "failures": ["It gave no response to a field. As VASP had left it, its gap in r²SCAN is under 0.25 eV, which is too narrow for a finite field."], "structure_from_the_learned_potential": {"cubic_cell_side_angstrom": 14.358, "positions_angstrom": {"Ge": [[11.57, 4.607, 6.133], [0.731, 3.798, 7.099], [0.912, 0.315, 7.797], [14.035, 5.135, 0.42], [13.976, 12.546, 1.883], [7.975, 0.045, 6.124], [11.515, 13.683, 13.833], [10.764, 14.041, 8.326], [1.136, 8.881, 8.625], [9.363, 8.605, 10.949], [4.055, 9.394, 11.925], [3.664, 2.705, 3.759], [5.5, 3.274, 13.954], [3.134, 1.057, 7.116], [3.179, 3.45, 7.467], [6.425, 0.944, 0.269], [2.399, 11.006, 8.774], [12.185, 13.161, 5.081], [2.646, 4.87, 4.36], [9.148, 11.865, 12.134], [5.406, 1.634, 10.533], [9.717, 7.186, 3.928], [3.027, 12.782, 14.258], [9.893, 6.002, 8.386], [11.708, 10.178, 3.089], [8.662, 11.089, 7.595], [2.175, 4.666, 0.69], [12.416, 2.665, 12.318], [5.284, 10.188, 3.277], [8.805, 4.876, 13.652], [11.093, 10.243, 0.655], [8.919, 1.833, 11.333]], "Sb": [[14.166, 1.926, 2.013], [2.873, 8.657, 5.411], [0.715, 7.488, 11.904], [12.676, 11.395, 10.321], [12.513, 2.249, 9.537], [1.747, 8.37, 2.698], [1.933, 3.017, 11.491], [6.159, 3.594, 4.457], [10.224, 7.665, 0.007], [2.882, 12.818, 10.713], [4.484, 5.361, 6.182], [3.594, 10.08, 1.187], [6.43, 13.537, 3.948], [4.817, 7.909, 9.792], [3.57, 6.239, 2.29], [8.284, 8.461, 5.825]], "Se": [[2.997, 0.587, 4.773], [3.821, 3.771, 9.724], [13.056, 4.952, 12.594], [4.825, 8.441, 13.992], [13.855, 1.77, 6.516], [3.173, 2.495, 1.349], [3.009, 5.104, 12.859], [11.011, 13.461, 11.307], [13.956, 10.905, 3.577], [3.705, 1.203, 12.3], [0.297, 0.585, 10.096], [0.43, 5.196, 5.208], [8.296, 13.592, 8.472], [11.171, 9.933, 11.862], [10.361, 11.592, 4.485], [2.452, 6.955, 9.205], [13.498, 8.548, 9.87], [11.392, 7.034, 6.943], [10.252, 6.425, 10.682], [7.397, 11.252, 3.231], [1.743, 9.873, 12.258], [5.008, 13.529, 1.137], [8.607, 8.06, 1.968], [4.964, 11.603, 11.739], [10.192, 3.681, 8.11], [0.426, 8.813, 6.366], [1.711, 13.565, 1.914], [7.874, 9.831, 9.596], [9.569, 12.117, 0.311], [8.156, 8.503, 12.983], [12.004, 7.878, 3.661]], "Te": [[14.248, 1.217, 13.581], [7.153, 3.923, 11.67], [13.975, 4.7, 9.271], [4.733, 10.022, 7.926], [0.746, 12.176, 7.049], [13.31, 11.432, 13.97], [7.493, 6.378, 7.511], [5.96, 7.831, 4.231], [9.587, 4.626, 4.227], [12.09, 14.323, 2.493], [7.01, 4.76, 1.217], [7.305, 14.254, 12.301], [10.178, 2.296, 13.716], [3.571, 11.387, 4.835], [13.95, 7.748, 0.21], [8.075, 0.879, 2.402], [10.472, 0.875, 5.791], [6.624, 2.155, 6.849], [12.379, 4.139, 2.12], [11.404, 11.269, 7.757], [4.654, 13.913, 8.636]]}}, "structure_relaxed_by_dft": {"cubic_cell_side_angstrom": 14.361, "positions_angstrom": {"Ge": [[11.575, 4.571, 6.081], [0.674, 3.81, 7.052], [0.892, 0.318, 7.756], [14.035, 5.172, 0.405], [14.014, 12.604, 1.826], [7.93, 0.013, 6.15], [11.53, 13.627, 13.794], [10.776, 13.832, 8.267], [1.134, 8.949, 8.618], [9.425, 8.49, 10.924], [4.096, 9.442, 11.904], [3.654, 2.74, 3.755], [5.419, 3.344, 13.992], [3.134, 1.086, 7.132], [3.125, 3.478, 7.468], [6.291, 0.968, 0.343], [2.347, 11.092, 8.709], [12.24, 13.135, 5.042], [2.681, 4.935, 4.349], [9.251, 11.81, 12.013], [5.536, 1.646, 10.571], [9.732, 7.273, 3.968], [3.007, 12.747, 14.338], [9.933, 5.921, 8.428], [11.704, 10.217, 3.038], [8.414, 10.966, 7.703], [2.15, 4.68, 0.654], [12.44, 2.705, 12.365], [5.286, 10.188, 3.338], [8.761, 4.933, 13.691], [11.168, 10.246, 0.577], [8.937, 1.907, 11.348]], "Sb": [[14.155, 1.955, 2.165], [2.867, 8.672, 5.44], [0.744, 7.408, 11.843], [12.83, 11.313, 10.32], [12.457, 2.236, 9.572], [1.76, 8.392, 2.737], [1.983, 2.976, 11.426], [6.19, 3.53, 4.477], [10.29, 7.617, 0.088], [2.819, 12.831, 10.714], [4.561, 5.313, 6.193], [3.593, 10.112, 1.248], [6.336, 13.532, 3.994], [4.903, 7.952, 9.749], [3.564, 6.269, 2.224], [8.175, 8.462, 5.856]], "Se": [[2.941, 0.652, 4.77], [3.855, 3.79, 9.713], [13.002, 5.02, 12.619], [4.823, 8.502, 14.008], [13.819, 1.762, 6.479], [3.221, 2.524, 1.336], [2.908, 5.14, 12.794], [11.1, 13.471, 11.294], [13.938, 10.941, 3.544], [3.798, 1.231, 12.31], [0.267, 0.541, 10.055], [0.418, 5.144, 5.076], [8.265, 13.543, 8.477], [11.193, 9.945, 11.806], [10.365, 11.684, 4.385], [2.482, 7.043, 9.214], [13.484, 8.556, 9.869], [11.446, 6.947, 6.986], [10.376, 6.265, 10.72], [7.401, 11.265, 3.342], [1.76, 9.835, 12.127], [5.158, 13.303, 1.067], [8.664, 8.187, 2.002], [4.956, 11.678, 11.71], [10.196, 3.607, 8.051], [0.406, 8.803, 6.367], [1.759, 13.631, 1.987], [7.718, 9.678, 9.674], [9.574, 12.056, 0.219], [8.263, 8.442, 13.033], [12.028, 7.929, 3.689]], "Te": [[14.291, 1.327, 13.683], [7.166, 4.004, 11.667], [13.954, 4.618, 9.299], [4.782, 10.127, 7.989], [0.642, 12.222, 6.964], [13.394, 11.489, 13.852], [7.519, 6.306, 7.524], [5.978, 7.746, 4.173], [9.582, 4.703, 4.181], [12.097, 0.037, 2.553], [7.045, 4.726, 1.295], [7.345, 14.355, 12.4], [10.169, 2.408, 13.729], [3.457, 11.399, 4.81], [14.057, 7.784, 0.145], [7.95, 0.941, 2.509], [10.419, 0.791, 5.774], [6.651, 2.168, 6.908], [12.36, 4.183, 2.108], [11.18, 11.032, 7.89], [4.617, 13.939, 8.685]]}}, "structure_as_vasp_had_left_it": {"cubic_cell_side_angstrom": 14.37, "positions_angstrom": {"Ge": [[11.588, 4.545, 6.072], [0.676, 3.825, 7.053], [0.897, 0.325, 7.749], [14.034, 5.167, 0.413], [14.014, 12.602, 1.812], [7.94, 0.015, 6.168], [11.554, 13.648, 13.789], [10.79, 13.808, 8.272], [1.133, 8.957, 8.631], [9.42, 8.471, 10.963], [4.11, 9.444, 11.91], [3.653, 2.753, 3.744], [5.411, 3.366, 13.991], [3.14, 1.094, 7.117], [3.133, 3.491, 7.46], [6.288, 0.988, 0.347], [2.341, 11.108, 8.721], [12.268, 13.127, 5.025], [2.687, 4.951, 4.351], [9.252, 11.84, 12.01], [5.541, 1.658, 10.574], [9.738, 7.284, 3.989], [3.02, 12.77, 14.327], [9.96, 5.92, 8.431], [11.707, 10.22, 3.04], [8.383, 10.947, 7.738], [2.143, 4.709, 0.644], [12.44, 2.708, 12.362], [5.288, 10.211, 3.338], [8.782, 4.928, 13.707], [11.18, 10.264, 0.578], [8.944, 1.901, 11.348]], "Sb": [[14.186, 1.931, 2.171], [2.875, 8.686, 5.448], [0.749, 7.371, 11.852], [12.833, 11.274, 10.302], [12.455, 2.242, 9.563], [1.754, 8.416, 2.74], [1.965, 2.968, 11.41], [6.209, 3.52, 4.452], [10.32, 7.627, 0.122], [2.813, 12.856, 10.73], [4.587, 5.321, 6.187], [3.592, 10.137, 1.241], [6.336, 13.547, 4.02], [4.914, 7.94, 9.754], [3.567, 6.291, 2.221], [8.163, 8.47, 5.875]], "Se": [[2.924, 0.663, 4.753], [3.857, 3.792, 9.713], [12.987, 5.03, 12.636], [4.841, 8.522, 14.023], [13.824, 1.772, 6.477], [3.193, 2.546, 1.321], [2.884, 5.168, 12.782], [11.112, 13.48, 11.288], [13.943, 10.947, 3.549], [3.8, 1.245, 12.315], [0.293, 0.558, 10.055], [0.419, 5.159, 5.071], [8.271, 13.545, 8.492], [11.181, 9.939, 11.815], [10.372, 11.687, 4.391], [2.476, 7.045, 9.231], [13.48, 8.552, 9.865], [11.482, 6.925, 6.98], [10.41, 6.268, 10.728], [7.409, 11.285, 3.353], [1.767, 9.809, 12.127], [5.152, 13.337, 1.084], [8.678, 8.22, 2.022], [4.954, 11.69, 11.722], [10.206, 3.595, 8.065], [0.409, 8.809, 6.375], [1.751, 13.635, 1.978], [7.706, 9.643, 9.716], [9.585, 12.073, 0.215], [8.267, 8.403, 13.074], [12.038, 7.929, 3.687]], "Te": [[14.298, 1.328, 13.67], [7.177, 4.014, 11.674], [13.964, 4.622, 9.319], [4.789, 10.136, 8.007], [0.616, 12.23, 6.975], [13.41, 11.481, 13.838], [7.536, 6.293, 7.537], [5.975, 7.754, 4.172], [9.584, 4.709, 4.18], [12.097, 0.041, 2.546], [7.045, 4.749, 1.296], [7.345, 14.365, 12.413], [10.179, 2.381, 13.738], [3.459, 11.423, 4.82], [14.071, 7.78, 0.154], [7.944, 0.964, 2.528], [10.43, 0.781, 5.777], [6.652, 2.175, 6.909], [12.377, 4.156, 2.119], [11.164, 10.995, 7.886], [4.615, 13.952, 8.687]]}}, "notes_on_the_results": {"why_null": "Values of youngs_modulus_gpa, bulk_modulus_gpa and shear_modulus_gpa that aren't known to be sound are left out."}, "run_times": ["melt and quench on a learned NEP in LAMMPS, and an anneal on PET-MAD-S 1.6, 6 runs (100 atoms): 666 to 1,255 s each on 4 vCPUs (AMD EPYC, Intel Xeon).", "r²SCAN+rVV10 relaxation in our DFT code, 6 runs (100 atoms): 77 to 114 s each on 8 vCPUs (AMD EPYC).", "r²SCAN optical spectrum and HSE06 levels in our DFT code, 6 runs (100 atoms): 117 to 144 s each on 16 vCPUs (AMD EPYC)."]}